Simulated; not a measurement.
{"formula": "CsRbPbBr4", "space_group": "I4mm", "property": "refractive index and optical absorption", "method": {"name": "r²SCAN with spin–orbit coupling, by independent particles, with the shift that would give HSE06's gap without the coupling, and without excitons, local fields or phonons", "program": "dft", "known_error": "In our tests it missed 15 measured gaps of compounds of Tl, Pb or Bi by 0.4 eV on average, mostly too low, and eight refractive indices were 4% too high."}, "notes": ["Each transition is smeared by 0.1 eV, which limits how well an onset is placed.", "If this is a halide perovskite, its gap with the coupling is far too narrow: in our tests by 0.5 eV with germanium, and in static cubic cells by 1.1 to 2.1 with tin and 1.5 with lead.", "The remaining notes are on the crystal's structure and ground state.", "Without spin–orbit coupling, the gap in r²SCAN+rVV10 of a halide of Tl or Pb is typically about 10% too narrow.", "With spin–orbit coupling a gap in r²SCAN+rVV10 is usually too narrow, so it needn't be nearer the real one than the gap without."], "caution": "Some of these results are doubtful; see the notes after them.", "values": {"refractive_index_at_long_wavelengths": 1.94, "electronic_permittivity": 3.75, "refractive_index_at_589_nm": 2.07, "refractive_index_at_589_nm_by_polarisation": {"across c": 2.13, "along c": 1.96}, "birefringence_at_long_wavelengths": 0.106, "birefringence_at_589_nm": 0.172, "abbe_number": null, "onset_of_direct_absorption_at_1_per_μm_eV": 1.9, "onset_above_band_gap_eV": 0.0, "onset_of_direct_absorption_at_10_per_μm_eV": 3.21, "direct_absorption_at_589_nm_per_μm": 4.5, "efficiency_of_an_ideal_solar_cell_0.5_μm_thick_by_direct_absorption_percent": 24.7}, "structure": {"cell": {"a": 5.829, "c": 17.626}, "sites": [["Cs", "2a", 0, 0, 0], ["Rb", "2a", 0, 0, 0.2745], ["Pb", "2a", 0, 0, 0.6364], ["Br", "2a", 0, 0, 0.4653], ["Br", "2a", 0, 0, 0.8038], ["Br", "4b", 0, 0.5, 0.143]], "relaxed_in": "r²SCAN+rVV10", "starting_structure": "a calculated one from the Alexandria database"}, "ground_state": {"method": "r²SCAN+rVV10", "program": "dft", "energy_above_hull_meV_per_atom": 61, "magnetic_order": "none"}, "notes_on_the_results": {"notes": ["Every transition is moved up by 0.28 eV, which without the coupling would make the least direct gap 2.78 eV, as in HSE06. The coupling narrows r²SCAN's least direct gap by 0.88 eV, to 1.62 eV, which the shift makes 1.90 eV. It narrows r²SCAN's band gap by 0.88 eV, and the same change turns the 2.78 eV in HSE06 into 1.90 eV.", "The absorption at 589 nm is rough: near that height above the edge, a sum on this k-mesh without the coupling is up to 20% off the converged absorption. The absorption that is given below without the coupling is the converged one.", "Some polarisation reaches 1 per μm at 1.90 eV, and at 2.84 eV all of them do, a spread of 0.94 eV. By axis, it is first reached at 1.90 eV across c and 2.84 eV along c.", "Up to 9 eV, the mean ε₂, smoothed by 0.1 eV, has peaks of 2.5 at 3.6 eV, 2.9 at 5.2 eV and 2.4 at 6.2 eV.", "Light of 589 nm lies above the direct gap, so the index there is the real part of a complex one, which we haven't tested and which can change fast with the wavelength. The mean index doesn't rise from 656 nm to 486, where it is 2.21 and 2.05, so it has no Abbe number.", "Sunlight (AM1.5G) offers 17.0 mA/cm² above the band gap of 1.90 eV, of which a film 500 nm thick on a mirror, with no reflection at its front, absorbs 16.8. With only the radiative loss of a perfect absorber with that gap, a film's efficiency would be 24.7%.", "Without the coupling, by the same functional and shift, absorption would reach 1 per μm at 2.78 eV, which is at its band gap of 2.78 eV; the spread between polarisations would be 1.18 eV; the index at 589 nm would be 1.99; the Abbe number would be 7.4; a film's efficiency would be 7.3%."]}, "run_times": {"this_property": ["r²SCAN single point, 2 runs (7 atoms): 7 s (32 k-points) and 13 s (147 k-points) on 4 vCPUs (Intel Xeon).", "r²SCAN single point with band energies, 2 runs (7 atoms, 32 k-points): 10 s (bands at 13 k-points) and 17 s (bands at 41 k-points) on 4 vCPUs (Intel Xeon).", "HSE06 single point with band energies (7 atoms, 32 k-points, bands at 1 k-point): 12 s on 16 vCPUs (Intel Xeon).", "r²SCAN+SOC single point with band energies (7 atoms, 32 k-points, with a search for the band edges over many further k-points): 10 s on 16 vCPUs (Intel Xeon).", "r²SCAN+SOC single point with independent-particle optics (7 atoms, 72 k-points, 4,608-point k-mesh for the optics, 160 bands): 8.0 min on 16 vCPUs (Intel Xeon).", "r²SCAN single point with independent-particle optics (7 atoms, 72 k-points, 4,608-point k-mesh for the optics, 80 bands): 1.8 min on 16 vCPUs (Intel Xeon).", "r²SCAN single point with independent-particle optics (7 atoms, 75 k-points, 80 bands, k·p interpolation between the k-points): 29 s on 4 vCPUs (Intel Xeon).", "Together these used 2.8 vCPU-hours."]}}